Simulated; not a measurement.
{"material": "amorphous Hf₀.₆Sn₀.₄O₂ on GaN", "family": "amorphous insulators on GaN and silicon carbide", "design": {"channel": "GaN", "host": "Hf", "guest": "Sn", "share": 0.4, "nitrogen": 0}, "what": "one periodic stack of amorphous Hf₀.₆Sn₀.₄O₂ and GaN(0001), with two interfaces", "formula": "Ga120Hf21Sn14H18N120O79", "method": "Quenched from the melt with the learned potential PET-MAD, and partly relaxed in r²SCAN with the channel's inner planes held. The barriers use this stack's line-up, HSE06 edges for the channel, and dielectric-dependent PBE0 edges for the vibrating glass. The channel is two mirrored halves, whose backs are capped with hydrogen and face each other across a gap.", "check_against_measurements": {"summary": "Barriers for holes were compared with 18 photoemission values from three groups, mostly of simple oxides on GaN. A change of insulator within one group's values was 0.63 eV off, against 1.03 eV for predicting no change, but among the metal oxides alone it was hardly better than predicting no change. Barriers for electrons failed the same check (1.6 eV off, no better than no change), and oxynitrides, the interface's own dipole and the other properties are unchecked.", "properties": {"barrier for holes": {"bar": "missed, with an error in a change of 0.63 eV, where 0.5 was allowed and predicting no change gives 1.03", "least_change_taken_as_resolved": "0.65 eV"}}, "failed": {"barrier for electrons": "an error in a change of 1.63 eV, against a bar of 0.50 and 1.60 for predicting no change"}}, "known_limit": "Against 12 measured cases on GaN and SiC, ten of this method's conduction edges were within about 0.8 eV, as often high as low. MgO's was about 3 eV too low, and that of an oxide of Al and Ti 1.5 eV too high. So a change in the barrier for electrons between insulators was no better than predicting none.", "caveats": ["By our own rule, a cell is partly crystallised if its cations' strongest Bragg peak is over half a perfect crystal's. Glassy ones have 0.15 to 0.4 of it, and some lie between.", "The hybrid's gaps of these glasses can miss those of real films by about 2 eV either way. Silica's is 9.9 eV against a measured 8.9 (Afanas'ev and Stesmans, 2000), and MgO's barriers on GaN are 2.3 eV for holes and 0.1 for electrons, against a measured 1.2 and 2.8 (Supardan and colleagues, 2019)."], "against_photoemission": "This very pair wasn't compared. In the check's HfO₂ on GaN, the barrier for holes is 0.31 eV above the median of 2 series of measurements (whose values span 1.3 eV). This design may miss by another amount.", "quench_ps": 13.8, "partly_crystallised": false, "strongest_bragg_peak_of_the_cations": 0.205, "barriers_ev": {"electrons": 0.283, "holes": 1.164}, "r2scan_gap_at_one_k_point_ev": 2.247, "largest_force_left_ev_angstrom": 0.067, "structure_from_learned_potential": {"lattice_angstrom": [[9.567, 5.524, 0.0], [-9.567, 5.524, 0.0], [0.0, 0.0, 44.537]], "sites_fractional": [["Ga", 0.9909, 0.4953, 0.6281], ["Ga", 0.1609, 0.8311, 0.6297], ["Ga", 0.9939, 0.9988, 0.6295], ["Ga", 0.1593, 0.3288, 0.6325], ["Ga", 0.3212, 0.6613, 0.6276], ["Ga", 0.3249, 0.1664, 0.6303], ["Ga", 0.4958, 0.5021, 0.6323], ["Ga", 0.6561, 0.8288, 0.6293], ["Ga", 0.4939, 0.0009, 0.6301], ["Ga", 0.6616, 0.332, 0.6309], ["Ga", 0.827, 0.6663, 0.6284], ["Ga", 0.8243, 0.1626, 0.6313], ["N", 0.1581, 0.665, 0.6144], ["N", 0.3267, 0.9988, 0.6157], ["N", 0.1595, 0.1654, 0.6152], ["N", 0.3275, 0.4956, 0.6164], ["N", 0.4906, 0.8318, 0.6159], ["N", 0.4957, 0.335, 0.6173], ["N", 0.6578, 0.6654, 0.6148], ["N", 0.823, 0.9964, 0.6155], ["N", 0.6609, 0.167, 0.6158], ["N", 0.8244, 0.4969, 0.6149], ["N", 0.9967, 0.8326, 0.6155], ["N", 0.9926, 0.3275, 0.6163], ["Ga", 0.1656, 0.6669, 0.5711], ["Ga", 0.3325, 1.0, 0.572], ["Ga", 0.1659, 0.1669, 0.572], ["Ga", 0.3328, 0.4983, 0.5723], ["Ga", 0.4992, 0.8337, 0.5717], ["Ga", 0.4998, 0.334, 0.5727], ["Ga", 0.6649, 0.6662, 0.5716], ["Ga", 0.832, 0.9998, 0.5719], ["Ga", 0.6665, 0.1672, 0.572], ["Ga", 0.8318, 0.4992, 0.5715], ["Ga", 0.0, 0.8336, 0.5717], ["Ga", 0.9994, 0.3318, 0.5723], ["N", 0.0, 0.5, 0.5573], ["N", 0.1667, 0.8333, 0.5573], ["N", 0.0, 0.0, 0.5573], ["N", 0.1667, 0.3333, 0.5573], ["N", 0.3333, 0.6667, 0.5573], ["N", 0.3333, 0.1667, 0.5573], ["N", 0.5, 0.5, 0.5573], ["N", 0.6667, 0.8333, 0.5573], ["N", 0.5, 0.0, 0.5573], ["N", 0.6667, 0.3333, 0.5573], ["N", 0.8333, 0.6667, 0.5573], ["N", 0.8333, 0.1667, 0.5573], ["Ga", 0.0, 0.5, 0.5134], ["Ga", 0.1667, 0.8333, 0.5134], ["Ga", 0.0, 0.0, 0.5134], ["Ga", 0.1667, 0.3333, 0.5134], ["Ga", 0.3333, 0.6667, 0.5134], ["Ga", 0.3333, 0.1667, 0.5134], ["Ga", 0.5, 0.5, 0.5134], ["Ga", 0.6667, 0.8333, 0.5134], ["Ga", 0.5, 0.0, 0.5134], ["Ga", 0.6667, 0.3333, 0.5134], ["Ga", 0.8333, 0.6667, 0.5134], ["Ga", 0.8333, 0.1667, 0.5134], ["N", 0.1667, 0.6667, 0.499], ["N", 0.3333, 1.0, 0.499], ["N", 0.1667, 0.1667, 0.499], ["N", 0.3333, 0.5, 0.499], ["N", 0.5, 0.8333, 0.499], ["N", 0.5, 0.3333, 0.499], ["N", 0.6667, 0.6667, 0.499], ["N", 0.8333, 1.0, 0.499], ["N", 0.6667, 0.1667, 0.499], ["N", 0.8333, 0.5, 0.499], ["N", 0.0, 0.8333, 0.499], ["N", 1.0, 0.3333, 0.499], ["Ga", 0.1667, 0.6667, 0.455], ["Ga", 0.3333, 1.0, 0.455], ["Ga", 0.1667, 0.1667, 0.455], ["Ga", 0.3333, 0.5, 0.455], ["Ga", 0.5, 0.8333, 0.455], ["Ga", 0.5, 0.3333, 0.455], ["Ga", 0.6667, 0.6667, 0.455], ["Ga", 0.8333, 1.0, 0.455], ["Ga", 0.6667, 0.1667, 0.455], ["Ga", 0.8333, 0.5, 0.455], ["Ga", 0.0, 0.8333, 0.455], ["Ga", 1.0, 0.3333, 0.455], ["N", 0.0, 0.5, 0.4407], ["N", 0.1667, 0.8333, 0.4407], ["N", 0.0, 0.0, 0.4407], ["N", 0.1667, 0.3333, 0.4407], ["N", 0.3333, 0.6667, 0.4407], ["N", 0.3333, 0.1667, 0.4407], ["N", 0.5, 0.5, 0.4407], ["N", 0.6667, 0.8333, 0.4407], ["N", 0.5, 0.0, 0.4407], ["N", 0.6667, 0.3333, 0.4407], ["N", 0.8333, 0.6667, 0.4407], ["N", 0.8333, 0.1667, 0.4407], ["Ga", 0.0, 0.5, 0.3967], ["Ga", 0.1667, 0.8333, 0.3967], ["Ga", 0.0, 0.0, 0.3967], ["Ga", 0.1667, 0.3333, 0.3967], ["Ga", 0.3333, 0.6667, 0.3967], ["Ga", 0.3333, 0.1667, 0.3967], ["Ga", 0.5, 0.5, 0.3967], ["Ga", 0.6667, 0.8333, 0.3967], ["Ga", 0.5, 0.0, 0.3967], ["Ga", 0.6667, 0.3333, 0.3967], ["Ga", 0.8333, 0.6667, 0.3967], ["Ga", 0.8333, 0.1667, 0.3967], ["N", 0.1667, 0.6667, 0.3824], ["N", 0.3333, 1.0, 0.3824], ["N", 0.1667, 0.1667, 0.3824], ["N", 0.3333, 0.5, 0.3824], ["N", 0.5, 0.8333, 0.3824], ["N", 0.5, 0.3333, 0.3824], ["N", 0.6667, 0.6667, 0.3824], ["N", 0.8333, 1.0, 0.3824], ["N", 0.6667, 0.1667, 0.3824], ["N", 0.8333, 0.5, 0.3824], ["N", 0.0, 0.8333, 0.3824], ["N", 1.0, 0.3333, 0.3824], ["H", 0.3333, 1.0, 0.3595], ["H", 0.1667, 0.1667, 0.3595], ["H", 0.3333, 0.5, 0.3595], ["H", 0.5, 0.8333, 0.3595], ["H", 0.6667, 0.6667, 0.3595], ["H", 0.6667, 0.1667, 0.3595], ["H", 0.8333, 0.5, 0.3595], ["H", 0.0, 0.8333, 0.3595], ["H", 1.0, 0.3333, 0.3595], ["Ga", 0.0062, 0.5053, 0.0021], ["Ga", 0.1715, 0.837, 0.9992], ["Ga", 0.0052, 0.0003, 0.9979], ["Ga", 0.1671, 0.3356, 0.9995], ["Ga", 0.3418, 0.6691, 0.0], ["Ga", 0.3336, 0.1693, 0.0006], ["Ga", 0.5003, 0.4992, 0.001], ["Ga", 0.6723, 0.832, 0.9999], ["Ga", 0.5056, 0.9983, 0.0003], ["Ga", 0.6604, 0.3255, 0.0035], ["Ga", 0.8349, 0.6648, 0.0015], ["Ga", 0.8352, 0.1744, 0.9988], ["N", 0.175, 0.6733, 0.0145], ["N", 0.3382, 0.0025, 0.0134], ["N", 0.1644, 0.1665, 0.0144], ["N", 0.3349, 0.5013, 0.0146], ["N", 0.5068, 0.8336, 0.0148], ["N", 0.4967, 0.3328, 0.0164], ["N", 0.6684, 0.6653, 0.0151], ["N", 0.8387, 0.0047, 0.012], ["N", 0.6673, 0.1634, 0.016], ["N", 0.8328, 0.4964, 0.0146], ["N", 0.0032, 0.8329, 0.0139], ["N", 0.0027, 0.3364, 0.0147], ["Ga", 0.1685, 0.6683, 0.0583], ["Ga", 0.3343, 0.0006, 0.0578], ["Ga", 0.1659, 0.1666, 0.058], ["Ga", 0.3333, 0.5001, 0.0582], ["Ga", 0.501, 0.8333, 0.0583], ["Ga", 0.4988, 0.3332, 0.0593], ["Ga", 0.6664, 0.6664, 0.0586], ["Ga", 0.8346, 0.0012, 0.0571], ["Ga", 0.667, 0.1656, 0.059], ["Ga", 0.8333, 0.4996, 0.0586], ["Ga", 0.001, 0.834, 0.058], ["Ga", 0.0004, 0.3331, 0.0582], ["N", 0.0, 0.5, 0.0727], ["N", 0.1667, 0.8333, 0.0727], ["N", 0.0, 0.0, 0.0727], ["N", 0.1667, 0.3333, 0.0727], ["N", 0.3333, 0.6667, 0.0727], ["N", 0.3333, 0.1667, 0.0727], ["N", 0.5, 0.5, 0.0727], ["N", 0.6667, 0.8333, 0.0727], ["N", 0.5, 0.0, 0.0727], ["N", 0.6667, 0.3333, 0.0727], ["N", 0.8333, 0.6667, 0.0727], ["N", 0.8333, 0.1667, 0.0727], ["Ga", 0.0, 0.5, 0.1166], ["Ga", 0.1667, 0.8333, 0.1166], ["Ga", 0.0, 0.0, 0.1166], ["Ga", 0.1667, 0.3333, 0.1166], ["Ga", 0.3333, 0.6667, 0.1166], ["Ga", 0.3333, 0.1667, 0.1166], ["Ga", 0.5, 0.5, 0.1166], ["Ga", 0.6667, 0.8333, 0.1166], ["Ga", 0.5, 0.0, 0.1166], ["Ga", 0.6667, 0.3333, 0.1166], ["Ga", 0.8333, 0.6667, 0.1166], ["Ga", 0.8333, 0.1667, 0.1166], ["N", 0.1667, 0.6667, 0.131], ["N", 0.3333, 1.0, 0.131], ["N", 0.1667, 0.1667, 0.131], ["N", 0.3333, 0.5, 0.131], ["N", 0.5, 0.8333, 0.131], ["N", 0.5, 0.3333, 0.131], ["N", 0.6667, 0.6667, 0.131], ["N", 0.8333, 1.0, 0.131], ["N", 0.6667, 0.1667, 0.131], ["N", 0.8333, 0.5, 0.131], ["N", 0.0, 0.8333, 0.131], ["N", 1.0, 0.3333, 0.131], ["Ga", 0.1667, 0.6667, 0.1749], ["Ga", 0.3333, 1.0, 0.1749], ["Ga", 0.1667, 0.1667, 0.1749], ["Ga", 0.3333, 0.5, 0.1749], ["Ga", 0.5, 0.8333, 0.1749], ["Ga", 0.5, 0.3333, 0.1749], ["Ga", 0.6667, 0.6667, 0.1749], ["Ga", 0.8333, 1.0, 0.1749], ["Ga", 0.6667, 0.1667, 0.1749], ["Ga", 0.8333, 0.5, 0.1749], ["Ga", 0.0, 0.8333, 0.1749], ["Ga", 1.0, 0.3333, 0.1749], ["N", 0.0, 0.5, 0.1893], ["N", 0.1667, 0.8333, 0.1893], ["N", 0.0, 0.0, 0.1893], ["N", 0.1667, 0.3333, 0.1893], ["N", 0.3333, 0.6667, 0.1893], ["N", 0.3333, 0.1667, 0.1893], ["N", 0.5, 0.5, 0.1893], ["N", 0.6667, 0.8333, 0.1893], ["N", 0.5, 0.0, 0.1893], ["N", 0.6667, 0.3333, 0.1893], ["N", 0.8333, 0.6667, 0.1893], ["N", 0.8333, 0.1667, 0.1893], ["Ga", 0.0, 0.5, 0.2333], ["Ga", 0.1667, 0.8333, 0.2333], ["Ga", 0.0, 0.0, 0.2333], ["Ga", 0.1667, 0.3333, 0.2333], ["Ga", 0.3333, 0.6667, 0.2333], ["Ga", 0.3333, 0.1667, 0.2333], ["Ga", 0.5, 0.5, 0.2333], ["Ga", 0.6667, 0.8333, 0.2333], ["Ga", 0.5, 0.0, 0.2333], ["Ga", 0.6667, 0.3333, 0.2333], ["Ga", 0.8333, 0.6667, 0.2333], ["Ga", 0.8333, 0.1667, 0.2333], ["N", 0.1667, 0.6667, 0.2476], ["N", 0.3333, 1.0, 0.2476], ["N", 0.1667, 0.1667, 0.2476], ["N", 0.3333, 0.5, 0.2476], ["N", 0.5, 0.8333, 0.2476], ["N", 0.5, 0.3333, 0.2476], ["N", 0.6667, 0.6667, 0.2476], ["N", 0.8333, 1.0, 0.2476], ["N", 0.6667, 0.1667, 0.2476], ["N", 0.8333, 0.5, 0.2476], ["N", 0.0, 0.8333, 0.2476], ["N", 1.0, 0.3333, 0.2476], ["H", 0.3333, 1.0, 0.2705], ["H", 0.1667, 0.1667, 0.2705], ["H", 0.3333, 0.5, 0.2705], ["H", 0.5, 0.8333, 0.2705], ["H", 0.6667, 0.6667, 0.2705], ["H", 0.6667, 0.1667, 0.2705], ["H", 0.8333, 0.5, 0.2705], ["H", 0.0, 0.8333, 0.2705], ["H", 1.0, 0.3333, 0.2705], ["O", 0.9613, 0.9879, 0.6693], ["O", 0.8952, 0.5918, 0.7153], ["O", 0.6579, 0.0089, 0.7277], ["O", 0.9903, 0.5075, 0.6684], ["O", 0.038, 0.5423, 0.9612], ["O", 0.1983, 0.1624, 0.9034], ["Sn", 0.7001, 0.5203, 0.6945], ["Hf", 0.5804, 0.8676, 0.9276], ["O", 0.0761, 0.5024, 0.7803], ["Sn", 0.6589, 0.1676, 0.6993], ["O", 0.5719, 0.5714, 0.7883], ["O", 0.8549, 0.7546, 0.8262], ["Hf", 0.1531, 0.4329, 0.8733], ["O", 0.407, 0.2707, 0.7853], ["O", 0.3692, 0.8208, 0.9049], ["O", 0.6229, 0.0787, 0.782], ["O", 0.0433, 0.2149, 0.8579], ["Hf", 0.3145, 0.3325, 0.9341], ["O", 0.0319, 0.9281, 0.7755], ["Sn", 0.1979, 0.1731, 0.854], ["O", 0.2704, 0.2653, 0.7372], ["O", 0.8729, 0.2273, 0.8033], ["O", 0.7225, 0.6394, 0.9073], ["Hf", 0.6723, 0.0086, 0.8211], ["O", 0.8596, 0.5546, 0.8497], ["Hf", 0.4364, 0.5982, 0.8197], ["O", 0.538, 0.9945, 0.9593], ["O", 0.3675, 0.6953, 0.9583], ["O", 0.4882, 0.0265, 0.6712], ["O", 0.3196, 0.4576, 0.8998], ["Hf", 0.2249, 0.0978, 0.7663], ["O", 0.4954, 0.475, 0.9597], ["O", 0.6853, 0.8159, 0.9585], ["O", 0.8206, 0.2214, 0.9598], ["O", 0.0211, 0.8291, 0.9053], ["O", 0.7513, 0.1747, 0.8547], ["O", 0.7612, 0.37, 0.9174], ["O", 0.3693, 0.7754, 0.7207], ["O", 0.605, 0.4418, 0.7323], ["O", 0.5129, 0.5294, 0.675], ["Sn", 0.8519, 0.1007, 0.8816], ["Hf", 0.3708, 0.8218, 0.859], ["O", 0.8028, 0.2957, 0.7349], ["O", 0.3065, 0.6191, 0.8522], ["O", 0.541, 0.7343, 0.8957], ["Sn", 0.9952, 0.7615, 0.8596], ["O", 0.184, 0.7907, 0.8545], ["Hf", 0.7321, 0.5592, 0.81], ["O", 0.1737, 0.9727, 0.7276], ["O", 0.1238, 0.1529, 0.8055], ["O", 0.1548, 0.3181, 0.673], ["O", 0.7902, 0.9691, 0.7865], ["O", 0.6055, 0.2964, 0.9638], ["Hf", 0.1208, 0.2926, 0.7154], ["Sn", 0.9356, 0.956, 0.8123], ["O", 0.1315, 0.4813, 0.7199], ["Sn", 0.3139, 0.0163, 0.693], ["Hf", 0.9175, 0.4969, 0.7553], ["O", 0.8052, 0.9458, 0.9111], ["Hf", 0.5852, 0.1549, 0.9305], ["O", 0.6575, 0.0527, 0.9053], ["O", 0.8633, 0.6478, 0.7711], ["O", 0.3966, 0.0745, 0.9165], ["O", 0.6243, 0.8231, 0.6725], ["O", 0.5339, 0.8046, 0.8313], ["O", 0.5069, 0.3837, 0.9086], ["Hf", 0.2577, 0.6152, 0.7561], ["O", 0.6671, 0.336, 0.6745], ["Sn", 0.1971, 0.0059, 0.9289], ["O", 0.2962, 0.1666, 0.96], ["Sn", 0.4496, 0.4326, 0.7562], ["O", 0.0435, 0.2637, 0.762], ["O", 0.3935, 0.776, 0.7802], ["O", 0.8101, 0.676, 0.6683], ["O", 0.4065, 0.5661, 0.7326], ["O", 0.4701, 0.0986, 0.7243], ["O", 0.2948, 0.6422, 0.6692], ["Hf", 0.4679, 0.9485, 0.7542], ["O", 0.1908, 0.8459, 0.9563], ["O", 0.57, 0.5609, 0.8438], ["O", 0.9319, 0.1224, 0.7204], ["O", 0.8205, 0.6496, 0.9599], ["O", 0.9808, 0.2811, 0.9028], ["Sn", 0.4566, 0.6705, 0.6938], ["O", 0.0577, 0.9646, 0.8487], ["Hf", 0.2224, 0.7009, 0.9344], ["Sn", 0.8298, 0.3599, 0.8335], ["O", 0.1043, 0.5442, 0.9055], ["O", 0.1756, 0.3513, 0.9585], ["O", 0.0348, 0.4347, 0.839], ["O", 0.2704, 0.389, 0.8388], ["O", 0.113, 0.6915, 0.7415], ["Hf", 0.1254, 0.6381, 0.6951], ["O", 0.489, 0.0069, 0.8357], ["O", 0.631, 0.3366, 0.8308], ["O", 0.299, 0.4839, 0.7846], ["O", 0.8119, 0.9759, 0.8452], ["O", 0.0151, 0.9664, 0.9562], ["Hf", 0.8119, 0.9555, 0.6952], ["O", 0.3479, 0.0181, 0.7808], ["O", 0.7839, 0.1281, 0.6722], ["O", 0.3574, 0.1525, 0.8499], ["O", 0.8235, 0.8198, 0.7229], ["Hf", 0.5309, 0.5585, 0.8865], ["Sn", 0.9403, 0.3827, 0.933], ["Hf", 0.0956, 0.3384, 0.8041], ["O", 0.3072, 0.1617, 0.6709], ["Hf", 0.8281, 0.1419, 0.7591], ["O", 0.8074, 0.4321, 0.7932], ["Sn", 0.8532, 0.8154, 0.9318], ["Hf", 0.9714, 0.7916, 0.7394], ["O", 0.1786, 0.8284, 0.6731], ["Sn", 0.4672, 0.1609, 0.815], ["Hf", 0.6667, 0.4724, 0.9373]]}, "structure_after_r2scan": {"lattice_angstrom": [[9.567, 5.524, 0.0], [-9.567, 5.524, 0.0], [0.0, 0.0, 44.537]], "sites_fractional": [["Ga", 0.9937, 0.4962, 0.628], ["Ga", 0.1642, 0.8322, 0.6297], ["Ga", 0.9966, 0.9991, 0.6292], ["Ga", 0.1616, 0.3292, 0.6322], ["Ga", 0.3242, 0.6618, 0.6274], ["Ga", 0.3276, 0.1669, 0.6304], ["Ga", 0.4985, 0.5026, 0.6322], ["Ga", 0.6592, 0.83, 0.6294], ["Ga", 0.497, 0.0017, 0.6298], ["Ga", 0.6645, 0.3323, 0.6309], ["Ga", 0.8296, 0.6669, 0.6281], ["Ga", 0.8278, 0.1631, 0.6313], ["N", 0.1612, 0.666, 0.6144], ["N", 0.3297, 0.9997, 0.6156], ["N", 0.1624, 0.166, 0.6153], ["N", 0.33, 0.496, 0.6163], ["N", 0.4936, 0.8325, 0.6159], ["N", 0.4985, 0.3353, 0.6174], ["N", 0.6605, 0.6664, 0.6148], ["N", 0.8259, 0.997, 0.6155], ["N", 0.6642, 0.1677, 0.6159], ["N", 0.8269, 0.4974, 0.6149], ["N", 0.9995, 0.8329, 0.6154], ["N", 0.9952, 0.3283, 0.6162], ["Ga", 0.1659, 0.6671, 0.5711], ["Ga", 0.3328, 0.0001, 0.5719], ["Ga", 0.1662, 0.167, 0.572], ["Ga", 0.333, 0.4983, 0.5722], ["Ga", 0.4996, 0.8338, 0.5717], ["Ga", 0.5001, 0.3341, 0.5727], ["Ga", 0.6652, 0.6664, 0.5716], ["Ga", 0.8322, 0.9999, 0.5719], ["Ga", 0.667, 0.1674, 0.572], ["Ga", 0.832, 0.4992, 0.5715], ["Ga", 0.0004, 0.8336, 0.5717], ["Ga", 0.9997, 0.3318, 0.5723], ["N", 0.0, 0.5, 0.5573], ["N", 0.1667, 0.8333, 0.5573], ["N", 0.0, 0.0, 0.5573], ["N", 0.1667, 0.3333, 0.5573], ["N", 0.3333, 0.6667, 0.5573], ["N", 0.3333, 0.1667, 0.5573], ["N", 0.5, 0.5, 0.5573], ["N", 0.6667, 0.8333, 0.5573], ["N", 0.5, 0.0, 0.5573], ["N", 0.6667, 0.3333, 0.5573], ["N", 0.8333, 0.6667, 0.5573], ["N", 0.8333, 0.1667, 0.5573], ["Ga", 0.0, 0.5, 0.5134], ["Ga", 0.1667, 0.8333, 0.5134], ["Ga", 0.0, 0.0, 0.5134], ["Ga", 0.1667, 0.3333, 0.5134], ["Ga", 0.3333, 0.6667, 0.5134], ["Ga", 0.3333, 0.1667, 0.5134], ["Ga", 0.5, 0.5, 0.5134], ["Ga", 0.6667, 0.8333, 0.5134], ["Ga", 0.5, 0.0, 0.5134], ["Ga", 0.6667, 0.3333, 0.5134], ["Ga", 0.8333, 0.6667, 0.5134], ["Ga", 0.8333, 0.1667, 0.5134], ["N", 0.1667, 0.6667, 0.499], ["N", 0.3333, 1.0, 0.499], ["N", 0.1667, 0.1667, 0.499], ["N", 0.3333, 0.5, 0.499], ["N", 0.5, 0.8333, 0.499], ["N", 0.5, 0.3333, 0.499], ["N", 0.6667, 0.6667, 0.499], ["N", 0.8333, 1.0, 0.499], ["N", 0.6667, 0.1667, 0.499], ["N", 0.8333, 0.5, 0.499], ["N", 0.0, 0.8333, 0.499], ["N", 1.0, 0.3333, 0.499], ["Ga", 0.1667, 0.6667, 0.455], ["Ga", 0.3333, 1.0, 0.455], ["Ga", 0.1667, 0.1667, 0.455], ["Ga", 0.3333, 0.5, 0.455], ["Ga", 0.5, 0.8333, 0.455], ["Ga", 0.5, 0.3333, 0.455], ["Ga", 0.6667, 0.6667, 0.455], ["Ga", 0.8333, 1.0, 0.455], ["Ga", 0.6667, 0.1667, 0.455], ["Ga", 0.8333, 0.5, 0.455], ["Ga", 0.0, 0.8333, 0.455], ["Ga", 1.0, 0.3333, 0.455], ["N", 0.0, 0.5, 0.4407], ["N", 0.1667, 0.8333, 0.4407], ["N", 0.0, 0.0, 0.4407], ["N", 0.1667, 0.3333, 0.4407], ["N", 0.3333, 0.6667, 0.4407], ["N", 0.3333, 0.1667, 0.4407], ["N", 0.5, 0.5, 0.4407], ["N", 0.6667, 0.8333, 0.4407], ["N", 0.5, 0.0, 0.4407], ["N", 0.6667, 0.3333, 0.4407], ["N", 0.8333, 0.6667, 0.4407], ["N", 0.8333, 0.1667, 0.4407], ["Ga", 0.0, 0.5, 0.3967], ["Ga", 0.1667, 0.8333, 0.3967], ["Ga", 0.0, 0.0, 0.3967], ["Ga", 0.1667, 0.3333, 0.3967], ["Ga", 0.3333, 0.6667, 0.3967], ["Ga", 0.3333, 0.1667, 0.3967], ["Ga", 0.5, 0.5, 0.3967], ["Ga", 0.6667, 0.8333, 0.3967], ["Ga", 0.5, 0.0, 0.3967], ["Ga", 0.6667, 0.3333, 0.3967], ["Ga", 0.8333, 0.6667, 0.3967], ["Ga", 0.8333, 0.1667, 0.3967], ["N", 0.1667, 0.6667, 0.3824], ["N", 0.3333, 1.0, 0.3824], ["N", 0.1667, 0.1667, 0.3824], ["N", 0.3333, 0.5, 0.3824], ["N", 0.5, 0.8333, 0.3824], ["N", 0.5, 0.3333, 0.3824], ["N", 0.6667, 0.6667, 0.3824], ["N", 0.8333, 1.0, 0.3824], ["N", 0.6667, 0.1667, 0.3824], ["N", 0.8333, 0.5, 0.3824], ["N", 0.0, 0.8333, 0.3824], ["N", 1.0, 0.3333, 0.3824], ["H", 0.3333, 1.0, 0.3595], ["H", 0.1667, 0.1667, 0.3595], ["H", 0.3333, 0.5, 0.3595], ["H", 0.5, 0.8333, 0.3595], ["H", 0.6667, 0.6667, 0.3595], ["H", 0.6667, 0.1667, 0.3595], ["H", 0.8333, 0.5, 0.3595], ["H", 0.0, 0.8333, 0.3595], ["H", 1.0, 0.3333, 0.3595], ["Ga", 0.0085, 0.5061, 0.0018], ["Ga", 0.1737, 0.8374, 0.9991], ["Ga", 0.0077, 0.001, 0.9977], ["Ga", 0.1701, 0.3362, 0.9991], ["Ga", 0.3441, 0.6699, 0.9999], ["Ga", 0.336, 0.1696, 0.0005], ["Ga", 0.5032, 0.4999, 0.0007], ["Ga", 0.6748, 0.8328, 0.9996], ["Ga", 0.5082, 0.9991, 0.9999], ["Ga", 0.6629, 0.3268, 0.0033], ["Ga", 0.8376, 0.666, 0.0014], ["Ga", 0.8375, 0.1751, 0.9985], ["N", 0.1773, 0.6739, 0.0143], ["N", 0.3405, 0.0029, 0.0133], ["N", 0.1669, 0.1671, 0.0142], ["N", 0.3376, 0.5021, 0.0143], ["N", 0.5093, 0.8345, 0.0145], ["N", 0.4992, 0.3333, 0.0162], ["N", 0.671, 0.6662, 0.0149], ["N", 0.8412, 0.0055, 0.0119], ["N", 0.6696, 0.1645, 0.0157], ["N", 0.8353, 0.4975, 0.0144], ["N", 0.0056, 0.834, 0.0138], ["N", 0.0053, 0.3372, 0.0144], ["Ga", 0.1688, 0.6684, 0.0582], ["Ga", 0.3346, 0.0006, 0.0577], ["Ga", 0.1661, 0.1667, 0.0579], ["Ga", 0.3336, 0.5001, 0.0581], ["Ga", 0.5013, 0.8335, 0.0582], ["Ga", 0.499, 0.3333, 0.0591], ["Ga", 0.6666, 0.6665, 0.0585], ["Ga", 0.8349, 0.0014, 0.057], ["Ga", 0.6671, 0.1657, 0.0588], ["Ga", 0.8336, 0.4997, 0.0586], ["Ga", 0.0012, 0.8341, 0.058], ["Ga", 0.0007, 0.3332, 0.0581], ["N", 0.0, 0.5, 0.0727], ["N", 0.1667, 0.8333, 0.0727], ["N", 0.0, 0.0, 0.0727], ["N", 0.1667, 0.3333, 0.0727], ["N", 0.3333, 0.6667, 0.0727], ["N", 0.3333, 0.1667, 0.0727], ["N", 0.5, 0.5, 0.0727], ["N", 0.6667, 0.8333, 0.0727], ["N", 0.5, 0.0, 0.0727], ["N", 0.6667, 0.3333, 0.0727], ["N", 0.8333, 0.6667, 0.0727], ["N", 0.8333, 0.1667, 0.0727], ["Ga", 0.0, 0.5, 0.1166], ["Ga", 0.1667, 0.8333, 0.1166], ["Ga", 0.0, 0.0, 0.1166], ["Ga", 0.1667, 0.3333, 0.1166], ["Ga", 0.3333, 0.6667, 0.1166], ["Ga", 0.3333, 0.1667, 0.1166], ["Ga", 0.5, 0.5, 0.1166], ["Ga", 0.6667, 0.8333, 0.1166], ["Ga", 0.5, 0.0, 0.1166], ["Ga", 0.6667, 0.3333, 0.1166], ["Ga", 0.8333, 0.6667, 0.1166], ["Ga", 0.8333, 0.1667, 0.1166], ["N", 0.1667, 0.6667, 0.131], ["N", 0.3333, 1.0, 0.131], ["N", 0.1667, 0.1667, 0.131], ["N", 0.3333, 0.5, 0.131], ["N", 0.5, 0.8333, 0.131], ["N", 0.5, 0.3333, 0.131], ["N", 0.6667, 0.6667, 0.131], ["N", 0.8333, 1.0, 0.131], ["N", 0.6667, 0.1667, 0.131], ["N", 0.8333, 0.5, 0.131], ["N", 0.0, 0.8333, 0.131], ["N", 1.0, 0.3333, 0.131], ["Ga", 0.1667, 0.6667, 0.1749], ["Ga", 0.3333, 1.0, 0.1749], ["Ga", 0.1667, 0.1667, 0.1749], ["Ga", 0.3333, 0.5, 0.1749], ["Ga", 0.5, 0.8333, 0.1749], ["Ga", 0.5, 0.3333, 0.1749], ["Ga", 0.6667, 0.6667, 0.1749], ["Ga", 0.8333, 1.0, 0.1749], ["Ga", 0.6667, 0.1667, 0.1749], ["Ga", 0.8333, 0.5, 0.1749], ["Ga", 0.0, 0.8333, 0.1749], ["Ga", 1.0, 0.3333, 0.1749], ["N", 0.0, 0.5, 0.1893], ["N", 0.1667, 0.8333, 0.1893], ["N", 0.0, 0.0, 0.1893], ["N", 0.1667, 0.3333, 0.1893], ["N", 0.3333, 0.6667, 0.1893], ["N", 0.3333, 0.1667, 0.1893], ["N", 0.5, 0.5, 0.1893], ["N", 0.6667, 0.8333, 0.1893], ["N", 0.5, 0.0, 0.1893], ["N", 0.6667, 0.3333, 0.1893], ["N", 0.8333, 0.6667, 0.1893], ["N", 0.8333, 0.1667, 0.1893], ["Ga", 0.0, 0.5, 0.2333], ["Ga", 0.1667, 0.8333, 0.2333], ["Ga", 0.0, 0.0, 0.2333], ["Ga", 0.1667, 0.3333, 0.2333], ["Ga", 0.3333, 0.6667, 0.2333], ["Ga", 0.3333, 0.1667, 0.2333], ["Ga", 0.5, 0.5, 0.2333], ["Ga", 0.6667, 0.8333, 0.2333], ["Ga", 0.5, 0.0, 0.2333], ["Ga", 0.6667, 0.3333, 0.2333], ["Ga", 0.8333, 0.6667, 0.2333], ["Ga", 0.8333, 0.1667, 0.2333], ["N", 0.1667, 0.6667, 0.2476], ["N", 0.3333, 1.0, 0.2476], ["N", 0.1667, 0.1667, 0.2476], ["N", 0.3333, 0.5, 0.2476], ["N", 0.5, 0.8333, 0.2476], ["N", 0.5, 0.3333, 0.2476], ["N", 0.6667, 0.6667, 0.2476], ["N", 0.8333, 1.0, 0.2476], ["N", 0.6667, 0.1667, 0.2476], ["N", 0.8333, 0.5, 0.2476], ["N", 0.0, 0.8333, 0.2476], ["N", 1.0, 0.3333, 0.2476], ["H", 0.3333, 1.0, 0.2705], ["H", 0.1667, 0.1667, 0.2705], ["H", 0.3333, 0.5, 0.2705], ["H", 0.5, 0.8333, 0.2705], ["H", 0.6667, 0.6667, 0.2705], ["H", 0.6667, 0.1667, 0.2705], ["H", 0.8333, 0.5, 0.2705], ["H", 0.0, 0.8333, 0.2705], ["H", 1.0, 0.3333, 0.2705], ["O", 0.9658, 0.9855, 0.669], ["O", 0.9027, 0.5906, 0.7155], ["O", 0.667, 0.0089, 0.7274], ["O", 0.9962, 0.5089, 0.6682], ["O", 0.0427, 0.5421, 0.961], ["O", 0.2077, 0.1636, 0.9032], ["Sn", 0.7084, 0.5208, 0.6947], ["Hf", 0.5853, 0.8682, 0.9276], ["O", 0.0866, 0.5076, 0.7805], ["Sn", 0.6678, 0.1683, 0.699], ["O", 0.5814, 0.5721, 0.788], ["O", 0.8642, 0.7561, 0.8258], ["Hf", 0.1605, 0.4332, 0.8733], ["O", 0.4172, 0.2727, 0.7849], ["O", 0.3734, 0.8203, 0.9047], ["O", 0.6336, 0.0787, 0.7817], ["O", 0.052, 0.2157, 0.8584], ["Hf", 0.3224, 0.3345, 0.9339], ["O", 0.0418, 0.9292, 0.7754], ["Sn", 0.2071, 0.1754, 0.8539], ["O", 0.2778, 0.2667, 0.7373], ["O", 0.8829, 0.2286, 0.8031], ["O", 0.7315, 0.6424, 0.9067], ["Hf", 0.6805, 0.0101, 0.8209], ["O", 0.8724, 0.5577, 0.8485], ["Hf", 0.4451, 0.6001, 0.8196], ["O", 0.5423, 0.9963, 0.9589], ["O", 0.3712, 0.6958, 0.9581], ["O", 0.4961, 0.0288, 0.671], ["O", 0.3273, 0.4577, 0.8994], ["Hf", 0.2348, 0.0996, 0.7662], ["O", 0.5024, 0.4761, 0.9595], ["O", 0.6915, 0.8186, 0.9582], ["O", 0.8266, 0.2199, 0.9591], ["O", 0.0304, 0.8314, 0.9049], ["O", 0.7613, 0.177, 0.8544], ["O", 0.7693, 0.3721, 0.9169], ["O", 0.3781, 0.7774, 0.7202], ["O", 0.611, 0.4427, 0.7322], ["O", 0.5177, 0.5312, 0.6746], ["Sn", 0.8597, 0.1016, 0.8814], ["Hf", 0.3797, 0.8228, 0.8588], ["O", 0.8114, 0.295, 0.7343], ["O", 0.3158, 0.6204, 0.852], ["O", 0.5466, 0.7354, 0.8957], ["Sn", 0.0053, 0.7644, 0.8591], ["O", 0.1933, 0.792, 0.8538], ["Hf", 0.7421, 0.5599, 0.8095], ["O", 0.1848, 0.974, 0.7277], ["O", 0.132, 0.1549, 0.8047], ["O", 0.156, 0.3172, 0.6728], ["O", 0.7995, 0.9696, 0.7861], ["O", 0.6144, 0.2991, 0.9633], ["Hf", 0.128, 0.2942, 0.7154], ["Sn", 0.9447, 0.9574, 0.812], ["O", 0.1405, 0.4841, 0.7199], ["Sn", 0.3231, 0.0171, 0.6929], ["Hf", 0.9265, 0.4959, 0.7552], ["O", 0.8131, 0.9464, 0.9105], ["Hf", 0.5923, 0.1566, 0.9299], ["O", 0.6633, 0.0523, 0.9049], ["O", 0.8747, 0.6477, 0.7714], ["O", 0.4028, 0.0743, 0.9159], ["O", 0.6312, 0.8248, 0.6726], ["O", 0.5422, 0.8065, 0.831], ["O", 0.5166, 0.3868, 0.9083], ["Hf", 0.2668, 0.6189, 0.756], ["O", 0.6742, 0.3363, 0.6746], ["Sn", 0.2048, 0.0075, 0.9288], ["O", 0.3045, 0.1682, 0.9597], ["Sn", 0.4574, 0.4347, 0.7562], ["O", 0.0511, 0.2715, 0.7613], ["O", 0.4031, 0.7797, 0.78], ["O", 0.8157, 0.6747, 0.6681], ["O", 0.4155, 0.5685, 0.7325], ["O", 0.4803, 0.1015, 0.7241], ["O", 0.301, 0.6429, 0.669], ["Hf", 0.478, 0.9509, 0.7539], ["O", 0.1963, 0.8468, 0.9563], ["O", 0.5793, 0.5645, 0.8437], ["O", 0.9425, 0.1185, 0.7209], ["O", 0.8272, 0.6521, 0.9596], ["O", 0.9872, 0.2825, 0.9025], ["Sn", 0.4629, 0.6709, 0.6936], ["O", 0.0684, 0.9668, 0.8481], ["Hf", 0.2269, 0.7018, 0.9341], ["Sn", 0.8397, 0.3613, 0.8328], ["O", 0.111, 0.5443, 0.9053], ["O", 0.1816, 0.351, 0.9582], ["O", 0.0448, 0.4368, 0.8387], ["O", 0.2779, 0.39, 0.8383], ["O", 0.1217, 0.6936, 0.7411], ["Hf", 0.1326, 0.6388, 0.6946], ["O", 0.4983, 0.01, 0.8355], ["O", 0.6408, 0.3397, 0.8307], ["O", 0.3091, 0.4871, 0.7841], ["O", 0.8203, 0.9771, 0.8448], ["O", 0.0218, 0.9682, 0.956], ["Hf", 0.8196, 0.953, 0.6956], ["O", 0.3597, 0.0221, 0.7808], ["O", 0.793, 0.1295, 0.6724], ["O", 0.367, 0.1564, 0.8496], ["O", 0.8332, 0.8164, 0.7227], ["Hf", 0.5395, 0.5614, 0.8862], ["Sn", 0.9466, 0.3827, 0.9328], ["Hf", 0.1049, 0.3418, 0.8036], ["O", 0.3132, 0.161, 0.671], ["Hf", 0.8375, 0.1414, 0.759], ["O", 0.8131, 0.4279, 0.7923], ["Sn", 0.8612, 0.8177, 0.9315], ["Hf", 0.9822, 0.7914, 0.7399], ["O", 0.1861, 0.8295, 0.6729], ["Sn", 0.4774, 0.165, 0.815], ["Hf", 0.6755, 0.4748, 0.9368]]}, "definitions": "The barrier for holes is the channel's valence edge less the insulator's, and that for electrons is the insulator's conduction edge less the channel's. By our own rule, the glass's valence edge passes over one filled level for every 20 anions, which in oxides usually puts it 0.2 to 0.7 eV under the highest, and with nitrogen can put it further. Its conduction edge passes over up to as many empty levels that are spread over fewer than ten atoms.", "run_times": ["r²SCAN and HSE06 on the channel's crystal (4 atoms): 11 s on 16 vCPUs (Intel Xeon).", "melt, quench and vibrations of the glass with PET-MAD, 6 runs (105 atoms): 2,348 to 2,529 s each on 4 vCPUs (AMD EPYC).", "r²SCAN relaxation of the glass in the DFT code, 6 runs (105 atoms): 312 to 804 s each on 16 vCPUs (AMD EPYC, Intel Xeon).", "levels of the glass in the DFT code, once with HSE06 and twice with dielectric-dependent PBE0, 6 runs (105 atoms): 402 to 939 s each on 16 vCPUs (AMD EPYC, Intel Xeon).", "melt and quench of the insulator on the channel with PET-MAD, 10 runs (282 atoms): 832 to 1,632 s each on 16 vCPUs (AMD EPYC, Intel Xeon).", "r²SCAN relaxation of the stack in the DFT code, 10 runs (372 atoms): 363 to 1,098 s each on 16 vCPUs (AMD EPYC, Intel Xeon)."]}